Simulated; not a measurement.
{"formula": "Zr2Ru5InSi2", "space_group": "P4/mbm", "property": "plasma frequency and Fermi velocity", "method": {"name": "r²SCAN", "program": "The DFT code and BoltzTraP2 26.3.1", "known_error": "In our tests on 28 metals, its plasma frequencies missed the measured ones by 13% in the median and were mostly too high, most of all in the magnets Fe and FeSn, at 1.7 and 2.6 times the measured."}, "notes": ["BoltzTraP2 interpolated the bands from 3025 irreducible k-points. The sums over the Fermi surface are at 300 K, without spin–orbit coupling. The plasma frequency is Drude's, unscreened. All electrons are taken to have one mean free path λ, which isn't calculated. Correlations that make electrons heavier are left out."], "structure": {"cell": {"a": 9.79, "c": 3.262}, "sites": [["Zr", "4g", 0.1745, 0.6745, 0], ["Ru", "2c", 0, 0.5, 0.5], ["Ru", "8j", 0.069, 0.2143, 0.5], ["In", "2a", 0, 0, 0], ["Si", "4g", 0.3748, 0.8748, 0]], "relaxed_in": "r²SCAN", "starting_structure": "a calculated one from the Alexandria database"}, "values": {"plasma_frequency_eV": 2.29, "rms_fermi_velocity_1e5_m_per_s": 3.1, "resistivity_times_mean_free_path_1e-16_ohm_m2": 32.3, "lowest_plasma_frequency_eV": 1.42, "highest_plasma_frequency_eV": 3.43, "resistivity_times_mean_free_path_along_best_axis_1e-16_ohm_m2": 16.4, "resistivity_times_mean_free_path_along_worst_axis_1e-16_ohm_m2": 62.9}, "ground_state": {"method": "r²SCAN", "program": "dft", "energy_above_hull_meV_per_atom": 0, "magnetic_order": "none"}, "notes_on_the_results": {"notes": ["The plasma frequency is 1.42 eV in the ab plane and 3.43 along c, with a root mean square of 2.29. On their own k-mesh, these sums have 0.33 states per eV and atom at the Fermi level.", "The resistivity times λ is 62.9 × 10⁻¹⁶ Ω m² in the ab plane and 16.4 along c, with a harmonic mean of 32.3."]}, "run_times": {"this_property": ["r²SCAN single point with band energies, 15 runs (20 atoms, 144 k-points): from 21 s (bands at 36 k-points) to 2.1 min (bands at 589 k-points) on 16 vCPUs, summing to 12 min.", "BoltzTraP2, band interpolation and Boltzmann transport, 6 runs (20 atoms, 11 bands): from 3 s (36 irreducible k-points) to 77 s (3,025 irreducible k-points) on 4 vCPUs (Intel Xeon), summing to 1.7 min.", "Together these used 3.3 vCPU-hours."]}}